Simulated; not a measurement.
{"formula": "Tl2CaGeBr6", "space_group": "R3", "property": "relaxed structure and formation energy", "method": {"name": "r²SCAN+rVV10", "program": "our DFT code"}, "notes": ["A learned potential took the relaxation's first steps, and DFT finished it. No distortion of lower symmetry was looked for, except any that an order of spins or orbitals brings, so the crystal may be unstable against one.", "The values with spin–orbit coupling rest on a further run, with no atom moved. All the others leave it out. In our tests on six compounds, our DFT code and VASP differed by 0.01 eV per atom on average in the coupling's effect on the formation energy.", "The hull is built from a list of measured and predicted phases of these elements, in the same method. Most of those were relaxed by a learned potential and then loosely by DFT, which in a few left the potential's cell as it was.", "Without spin–orbit coupling, which lowers free atoms of Tl, Pb, Bi and Po, the cohesive energy is too high.", "A label such as Tl1 counts that element's sites, in the structure's order.", "Our list of phases has no other structure of this formula, so none was compared.", "Without spin–orbit coupling, the gap in r²SCAN+rVV10 of a halide of Tl or Pb is typically about 10% too narrow.", "With spin–orbit coupling a gap in r²SCAN+rVV10 is usually too narrow, so it needn't be nearer the real one than the gap without."], "structure": {"cell": {"a": 7.816, "c": 18.601}, "sites": [["Tl", "3a", 0, 0, 0], ["Tl", "3a", 0, 0, 0.4963], ["Ca", "3a", 0, 0, 0.7284], ["Ge", "3a", 0, 0, 0.2281], ["Br", "9b", 0.0842, 0.3355, 0.3058], ["Br", "9b", 0.0896, 0.7428, 0.8071]], "relaxed_in": "r²SCAN+rVV10", "before_relaxation": {"source": "a calculated one from the Alexandria database", "space_group": "R3", "cell": {"a": 7.88, "c": 19.575}, "sites": [["Tl", "3a", 0, 0, 0], ["Tl", "3a", 0, 0, 0.4977], ["Ca", "3a", 0, 0, 0.7173], ["Ge", "3a", 0, 0, 0.2171], ["Br", "9b", 0.0857, 0.3361, 0.294], ["Br", "9b", 0.0909, 0.7447, 0.7961]]}}, "values": {"formation_energy_eV_per_atom": -1.213, "energy_above_hull_meV_per_atom": 55, "cohesive_energy_eV_per_atom": 3.2, "band_gap_eV": 3.42, "gap_is_direct": true, "least_direct_gap_eV": 3.42, "density_g_per_cm3": 5.07, "volume_Å3_per_atom": 32.8, "magnetic_order": "none", "formation_energy_with_spin_orbit_eV_per_atom": -1.174, "band_gap_with_spin_orbit_eV": 3.25, "least_direct_gap_with_spin_orbit_eV": 3.25, "dimensions_of_bonding": 3, "is_polar": true, "nearest_neighbours_Å": {"Ge–Br": 2.77, "Ca–Br": 2.84, "Tl–Br": 3.28}, "neighbours": {"Tl1": "6 Br (3 at 3.30 and 3 at 3.46 Å)", "Tl2": "6 Br (3 at 3.28 and 3 at 3.54 Å)", "Ca": "6 Br (3 at 2.84 and 3 at 2.86 Å) [CaBr₆ octahedron, angles 87 to 96°]", "Ge": "6 Br (3 at 2.77 and 3 at 2.79 Å) [GeBr₆ octahedron, angles 87 to 95°]", "Br1": "1 Ge at 2.77 Å, 1 Ca at 2.86 Å and 2 Tl at 3.30 and 3.54 Å", "Br2": "1 Ge at 2.79 Å, 1 Ca at 2.84 Å and 2 Tl at 3.28 and 3.46 Å"}, "lowest_mixture_of_other_formulas": [{"formula": "TlCaBr3", "space_group": "Cmcm", "share_of_atoms": 0.5, "formation_energy_eV_per_atom": -1.785, "structure_is_from": "the Materials Project"}, {"formula": "TlGeBr3", "space_group": "P2_12_12_1", "share_of_atoms": 0.5, "formation_energy_eV_per_atom": -0.75, "structure_is_by_analogy": true}], "energy_above_that_mixture_meV_per_atom": 55}, "notes_on_the_results": {"notes": ["Through its 6 Br, Tl1 shares a face with 1 Ge, edges with 3 Ca, and corners with 6 Tl (Tl–Br–Tl 108°) and 3 Ge. Through its 6 Br, Tl2 shares a face with 1 Ca, edges with 3 Ge, and corners with 6 Tl (Tl–Br–Tl 108°) and 3 Ca. Through its 6 Br, Ca shares a face with 1 Tl, edges with 3 Tl, and corners with 3 Tl and 6 Ge. Through its 6 Br, Ge shares a face with 1 Tl, edges with 3 Tl, and corners with 3 Tl and 6 Ca.", "The formation energy is relative to hcp Tl, fcc Ca, diamond Ge and solid Br₂.", "No moments survive from a start with parallel spins.", "The band gap is direct, at the zone-boundary point k = (0, 0, 1.5). Here k is in the reciprocal axes of the conventional cell."], "on_the_method": {"known_error": "On compounds with a large volume per atom in our tests, it missed measured formation enthalpies by 0.06 eV per atom and volumes by 1.7% on average. Its competing phases and elements may have used any of our builds. Put on one zero, their energies agreed within 0.13 meV per atom in nine of ten, but about one magnetic run in fifty ended in another state."}}, "run_times": {"relaxation_and_ground_state": ["The learned potential PET-MAD, first guess at the structure, which DFT may not use (10 atoms): 11 s on 4 vCPUs (Intel Xeon).", "Our DFT code, r²SCAN+rVV10 single point, 2 runs (10 atoms, 3×3×3 k-mesh): 15 s and 19 s (spin-polarised) on 4 vCPUs (Intel Xeon).", "Our DFT code, r²SCAN+rVV10 relaxation (10 atoms, 3×3×3 k-mesh, 7 steps): 30 s on 4 vCPUs (Intel Xeon).", "Our DFT code, r²SCAN+rVV10 relaxation (10 atoms, 5×5×5 k-mesh, 2 steps): 14 s on 16 vCPUs (Intel Xeon).", "Our DFT code, r²SCAN+rVV10 single point with band energies (10 atoms, 3×3×3 k-mesh, bands at 47 k-points): 11 s on 16 vCPUs (Intel Xeon).", "Our DFT code, r²SCAN+rVV10 single point with band energies (10 atoms, 3×3×3 k-mesh, bands at 3 k-points): 9 s on 4 vCPUs (Intel Xeon).", "Our DFT code, r²SCAN+rVV10+SOC single point with band energies, 2 runs (10 atoms, 3×3×3 k-mesh): 10 s (bands at 6 k-points) and 15 s (with a search for the band edges over many further k-points) on 16 vCPUs (Intel Xeon).", "Together these used 19 vCPU-minutes."]}}